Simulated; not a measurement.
{"formula": "C6H17Cl2N3O5Pt", "space_group": "P-1", "property": "relaxed structure and formation energy", "method": {"name": "r²SCAN+rVV10", "program": "dft", "known_error": "On molecular and organic crystals with hydrogen in our tests, none with a Hubbard U, it put 14 formation energies 0.1 eV per atom below their measured enthalpies, and made volumes 5% too small, on average. Its competing phases and elements may have used any of our builds. Put on one zero, their energies agreed within 0.13 meV per atom in nine of ten, but about one magnetic run in fifty ended in another state."}, "notes": ["The values with spin–orbit coupling rest on a further run, with no atom moved. All the others leave it out.", "The hull is built from a list of measured and predicted phases of these elements, in the same method. Most of those were relaxed by a learned potential and then loosely by DFT, which in a few left the potential's cell as it was.", "In our tests the cohesive energies of 22 transition metals missed by 0.4 eV per atom on average, and a compound carries its elements' errors in proportion.", "The formation energy leaves out zero-point energy, which matters with so much hydrogen, and in our tests those of compounds rich in N–H bonds lay 0.06 to 0.19 eV per atom below their measured enthalpies.", "The cohesive energy is relative to free atoms, and not to free molecules.", "An organic compound can lie far above the hull and still keep, since its bonds change only over high barriers.", "The groups are judged by their atoms' distances, and leave out bonds to metals.", "A label such as N1 counts that element's sites, in the structure's order.", "The formation energy is relative to N₂ molecules, H₂ molecules, fcc Pt, graphite, O₂ molecules and Cl₂ molecules.", "Our list of phases has no other structure of this formula, so none was compared.", "In a crystal of molecules, the gap in r²SCAN+rVV10 was typically 35 to 45% narrower than by G₀W₀ in our tests."], "values": {"formation_energy_eV_per_atom": -0.542, "energy_above_hull_meV_per_atom": 179, "cohesive_energy_eV_per_atom": 4.17, "band_gap_eV": 2.94, "gap_is_direct": false, "least_direct_gap_eV": 2.96, "density_g_per_cm3": 2.46, "volume_Å3_per_atom": 9.46, "magnetic_order": "none", "formation_energy_with_spin_orbit_eV_per_atom": -0.544, "band_gap_with_spin_orbit_eV": 2.98, "least_direct_gap_with_spin_orbit_eV": 3.0, "covalent_groups_of_non_metals_per_formula_unit": {"NH3": 2, "C4H9NO": 1, "CHO2": 2}, "dimensions_of_bonding": 0, "is_polar": false, "nearest_neighbours_Å": {"N–H": 1.02, "H–C": 1.09, "C–O": 1.22, "N–C": 1.34, "Pt–O": 2.02, "Pt–Cl": 2.33}, "neighbours": {"N1 and N2": "3 H at 1.02 to 1.04 Å and 1 Pt at 2.04 to 2.05 Å", "N3": "3 C (1 at 1.34, 1 at 1.45 and 1 at 1.46 Å)", "H1, H3, H6, H7, H8, H11, H12, H13, H14, H16 and H17": "1 C at 1.09 to 1.10 Å", "H2": "1 N at 1.02 Å, facing 1 Cl at 2.34 Å (N–H···Cl 157°)", "H4, H5 and H9": "1 N at 1.03 to 1.04 Å, facing 1 O at 1.79 to 1.93 Å (N–H···O 161 to 179°)", "H10 and H15": "1 N at 1.02 Å, facing 1 O at 2.00 to 2.05 Å (N–H···O 161 to 167°)", "Pt": "2 O at 2.02 Å, 2 N at 2.04 and 2.05 Å and 2 Cl at 2.33 and 2.34 Å [PtO₂N₂Cl₂ octahedron, angles 87 to 96°]", "C1": "3 H at 1.09 Å and 1 C at 1.50 Å", "C2 and C4": "1 H at 1.10 Å and 2 O at 1.22 to 1.31 Å (O–C–O 121 to 127°)", "C3": "1 O at 1.25 Å, 1 N at 1.34 Å and 1 C at 1.50 Å", "C5 and C6": "3 H at 1.09 to 1.10 Å and 1 N at 1.45 to 1.46 Å", "O1 and O2": "1 C at 1.29 to 1.31 Å and 1 Pt at 2.02 Å (C–O–Pt 120 to 121°)", "O3, O4 and O5": "1 C at 1.22 to 1.25 Å", "Cl1 and Cl2": "1 Pt at 2.33 to 2.34 Å"}, "lowest_mixture_of_other_formulas": [{"formula": "NH4Cl", "space_group": "P-43m", "share_of_atoms": 0.353, "formation_energy_eV_per_atom": -0.706, "structure_is_from": "the Materials Project"}, {"formula": "NH4HCO3", "space_group": "Pccn", "share_of_atoms": 0.294, "formation_energy_eV_per_atom": -0.965, "structure_is_from": "the Materials Project"}, {"formula": "H2O", "space_group": "R-3", "share_of_atoms": 0.176, "formation_energy_eV_per_atom": -1.067, "structure_is_from": "the Materials Project"}, {"formula": "C", "share_of_atoms": 0.147}, {"formula": "Pt", "share_of_atoms": 0.029}], "energy_above_that_mixture_meV_per_atom": 179}, "measured": ["Measured at 100 K: a = 7.601 Å, b = 8.978 Å, c = 10.466 Å, α = 94.37°, β = 96.25° and γ = 107.31° (Johnstone et al., Inorganic Chemistry, 2013; COD 4336502). The relaxed volume is 4.4% smaller. In the measured cell, the relaxed fractional coordinates put every atom but H within 0.16 Å of its measured place, and every H within 0.32 Å. A measured place of H is often rough, above all where it was found with X-rays, which hardly see H and put it too near the atom that it is bonded to.", "Measured: volume 9.90 Å³/atom (100 K, diffraction)."], "structure": {"cell": {"a": 7.617, "b": 8.895, "c": 10.127, "alpha": 94.29, "beta": 96.01, "gamma": 108.33}, "sites": [["N", "2i", 0.0438, 0.2255, 0.4447], ["N", "2i", 0.3226, 0.4932, 0.6126], ["N", "2i", 0.4388, 0.8022, 0.9221], ["H", "2i", 0.0251, 0.7251, 0.9129], ["H", "2i", 0.0532, 0.114, 0.425], ["H", "2i", 0.0665, 0.901, 0.8324], ["H", "2i", 0.0873, 0.7765, 0.5967], ["H", "2i", 0.1396, 0.3004, 0.3947], ["H", "2i", 0.1684, 0.9077, 0.9996], ["H", "2i", 0.1719, 0.6278, 0.2082], ["H", "2i", 0.2787, 0.1667, 0.0781], ["H", "2i", 0.3046, 0.5977, 0.651], ["H", "2i", 0.3297, 0.4978, 0.5127], ["H", "2i", 0.3496, 0.8427, 0.1081], ["H", "2i", 0.4204, 0.6704, 0.0859], ["H", "2i", 0.414, 0.2096, 0.2396], ["H", "2i", 0.4277, 0.3623, 0.1326], ["H", "2i", 0.4478, 0.4887, 0.656], ["H", "2i", 0.4112, 0.1387, 0.8866], ["H", "2i", 0.4522, 0.0628, 0.6101], ["Pt", "2i", 0.1075, 0.3004, 0.6452], ["C", "2i", 0.1298, 0.8385, 0.9017], ["C", "2i", 0.1726, 0.5583, 0.293], ["C", "2i", 0.2884, 0.8057, 0.8423], ["C", "2i", 0.3896, 0.1559, 0.5874], ["C", "2i", 0.412, 0.2363, 0.1366], ["C", "2i", 0.4481, 0.7944, 0.0652], ["O", "2i", 0.057, 0.5613, 0.377], ["O", "2i", 0.26, 0.1527, 0.6633], ["O", "2i", 0.2787, 0.7817, 0.7179], ["O", "2i", 0.2781, 0.4784, 0.3078], ["O", "2i", 0.439, 0.2455, 0.5033], ["Cl", "2i", 0.1466, 0.9143, 0.3188], ["Cl", "2i", 0.189, 0.3917, 0.8722]], "relaxed_in": "r²SCAN+rVV10", "before_relaxation": {"source": "a measured one from the Crystallography Open Database", "space_group": "P-1", "cell": {"a": 7.601, "b": 8.978, "c": 10.466, "alpha": 94.37, "beta": 96.25, "gamma": 107.31}, "sites": [["N", "2i", 0.045, 0.2278, 0.449], ["N", "2i", 0.3199, 0.4898, 0.6135], ["N", "2i", 0.4249, 0.7979, 0.9224], ["H", "2i", 0.0313, 0.7246, 0.9204], ["H", "2i", 0.041, 0.128, 0.435], ["H", "2i", 0.0412, 0.8663, 0.8346], ["H", "2i", 0.064, 0.767, 0.582], ["H", "2i", 0.123, 0.286, 0.405], ["H", "2i", 0.1564, 0.8993, 0.9766], ["H", "2i", 0.178, 0.6185, 0.2277], ["H", "2i", 0.3004, 0.1675, 0.0788], ["H", "2i", 0.303, 0.577, 0.646], ["H", "2i", 0.326, 0.502, 0.531], ["H", "2i", 0.3341, 0.8341, 0.0917], ["H", "2i", 0.406, 0.6839, 0.0807], ["H", "2i", 0.4169, 0.2026, 0.2205], ["H", "2i", 0.4267, 0.3426, 0.1329], ["H", "2i", 0.428, 0.483, 0.649], ["H", "2i", 0.4475, 0.1433, 0.8943], ["H", "2i", 0.4619, 0.0857, 0.5986], ["Pt", "2i", 0.1093, 0.2992, 0.6431], ["C", "2i", 0.1118, 0.8241, 0.8984], ["C", "2i", 0.1738, 0.5594, 0.2995], ["C", "2i", 0.2757, 0.7962, 0.8427], ["C", "2i", 0.3954, 0.1591, 0.5862], ["C", "2i", 0.4166, 0.2311, 0.132], ["C", "2i", 0.4298, 0.7927, 0.0615], ["O", "2i", 0.0578, 0.5651, 0.3802], ["O", "2i", 0.2687, 0.1571, 0.6618], ["O", "2i", 0.2706, 0.7738, 0.7228], ["O", "2i", 0.2782, 0.4792, 0.3142], ["O", "2i", 0.4378, 0.2433, 0.5022], ["Cl", "2i", 0.1375, 0.9124, 0.3233], ["Cl", "2i", 0.1881, 0.385, 0.8618]]}}, "notes_on_the_results": {"notes": ["DFT reaches this structure both by itself and after a learned potential has taken the relaxation's first steps. No distortion of lower symmetry was looked for, except any that an order of spins or orbitals brings, so the crystal may be unstable against one.", "The strongest bonds, judged by their lengths, form separate PtC₂O₄N₂H₈Cl₂ and C₄H₉ON groups, and the shortest contact between those is H–O at 1.79 Å. Between atoms other than H it is N–O at 2.79 Å.", "The relaxed crystal is itself among the listed phases, and the Materials Project or the COD lists a sample in its space group.", "No moments survive from a start with parallel spins.", "The band gap is indirect, from the zone-boundary point k = (−0.5, 0.5, 0.5) to the zone-boundary point k = (0, 0, 0.5). The least direct gap lies at a point near k = (0.37, −0.47, 0.44). Here k is in the reciprocal axes of the conventional cell."]}, "run_times": {"relaxation_and_ground_state": ["The learned potential PET-MAD, first guess at the structure, which DFT may not use (68 atoms): 33 s on 4 vCPUs (Intel Xeon).", "r²SCAN+rVV10 single point, 3 runs (68 atoms): from 11 s (12 k-points) to 20 s (18 k-points, spin-polarised) on 16 vCPUs, summing to 44 s.", "r²SCAN+rVV10 relaxation, 4 runs (68 atoms): from 14 s (12 k-points, 7 steps) to 1.8 min (18 k-points, 15 steps) on 16 vCPUs, summing to 3.3 min.", "r²SCAN+rVV10 single point with band energies, 3 runs (68 atoms, 18 k-points): from 18 s (bands at 53 k-points) to 27 s (bands at 78 k-points) on 16 vCPUs, summing to 69 s.", "r²SCAN+rVV10+SOC single point with band energies (68 atoms, 12 k-points, bands at 14 k-points): 22 s on 16 vCPUs (AMD EPYC).", "Together these used 91 vCPU-minutes."]}}